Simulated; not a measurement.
{"formula": "KPb2Cl5", "space_group": "Pbam", "property": "relaxed structure and ground state", "method": {"name": "B3LYP", "program": "dft", "in_general": "The crystal is relaxed with density functional theory in a plane-wave PAW code, using B3LYP, a hybrid functional that was fitted to molecules, with a fifth of exact exchange, with spin. DFT starts from a learned potential's guess (PET-MAD or PET-OMat) where that lies near the starting structure, and from the starting structure too where the guess goes far. A few collinear magnetic orders are tried wherever a moment survives, and the relaxation keeps the starting symmetry unless such an order lowers it. All this is at 0 K, for perfectly ordered crystals, without zero-point energy, spin–orbit coupling, a Hubbard U or long-range dispersion forces. Here r²SCAN relaxes each crystal first and searches its magnetic orders. B3LYP then relaxes it again on a coarser k-mesh, and its energy is corrected to the usual mesh by the change that r²SCAN shows between the two. In HSE06, where we tested it, that leaves an error of about 2 meV per atom in an insulator, and up to 20 in a metal. Where both functionals give a crystal no moments and a gap of over 0.15 eV, and r²SCAN shows that the coarser mesh displaces its structure, that is corrected in the same way.", "caveats": ["Spin–orbit coupling, which is left out, may narrow this gap. In our tests on 186 insulators with lead, pooled over methods from PBE and r²SCAN to hybrids and G₀W₀, it took 0.3 eV off the gap in the median, and up to 1.4."]}, "values": {"volume_Å3_per_atom": 33.36, "density_g_per_cm3": 3.93, "formation_energy_eV_per_atom": -1.544, "band_gap_eV": 4.79, "least_direct_gap_eV": 4.86, "magnetic_order": "none"}, "structure": {"cell": {"a": 9.446, "b": 12.648, "c": 8.934}, "sites": [["K", "4g", 0.0937, 0.3291, 0], ["Pb", "4e", 0, 0, 0.2362], ["Pb", "4h", 0.0588, 0.6673, 0.5], ["Cl", "4f", 0, 0.5, 0.2854], ["Cl", "4g", 0.1811, 0.063, 0], ["Cl", "4h", 0.1602, 0.1097, 0.5], ["Cl", "8i", 0.1358, 0.7936, 0.2324]], "relaxed_in": "B3LYP", "starting_structure": "a measured one from the Crystallography Open Database", "before_relaxation": {"space_group": "P2_1/c", "cell": {"a": 8.864, "b": 7.932, "c": 12.491, "beta": 90.15}, "sites": [["K", "4e", 0.0151, 0.0429, 0.3295], ["Pb", "4e", 0.2449, 0.5647, 0.4937], ["Pb", "4e", 0.4946, 0.0137, 0.3264], ["Cl", "4e", 0.0413, 0.1918, 0.0715], ["Cl", "4e", 0.2175, 0.6941, 0.7195], ["Cl", "4e", 0.2555, 0.1471, 0.811], ["Cl", "4e", 0.2728, 0.5306, 0.9873], ["Cl", "4e", 0.466, 0.1545, 0.1011]]}}, "measured": ["The calculation began from the structure of COD 9015965 (Schlüter et al., Neues Jahrbuch für Mineralogie - Abhandlungen Journal of Mineralogy and Geochemistry, 2005, doi:10.1127/0077-7757/2005/0033)."], "notes_on_the_results": {"notes": ["Relaxed KPb₂Cl₅: space group Pbam, 32 atoms in the primitive cell, 33.36 Å³ per atom, 3.93 g/cm³", "The crystal began in space group P2_1/c with 32 atoms in the primitive cell, and ended within 0.03 Å of this higher symmetry.", "Neighbours: K has 8 Cl at 3.32 to 3.64 Å [1 more Cl at 4.13 Å]. Pb1 has 6 Cl (2 at 2.83, 2 at 2.91 and 2 at 3.13 Å) [PbCl₆ octahedron, uneven bonds, angles 80 to 101°]. Pb2 has 5 Cl (1 at 2.75, 2 at 2.91 and 2 at 2.97 Å) [1 more Cl at 3.50 Å]. Cl1, Cl2 and Cl4 have 2 Pb at 2.83 to 2.97 Å (96 to 111° apart) and 2 K at 3.32 to 3.64 Å. Cl3 has 3 Pb (1 at 2.75 and 2 at 3.13 Å).", "DFT ends in this structure both from the starting structure and from a learned potential's guess. Those two relaxations were in r²SCAN, from whose result B3LYP went on.", "Formation energy: −1.544 eV per atom, from bcc K (space group Im-3m), fcc Pb (space group Fm-3m) and Cl₂ molecules.", "Magnetism: no moments.", "r²SCAN had relaxed the crystal to 27.81 Å³ per atom.", "Band gap (B3LYP): 4.79 eV, indirect, from Γ to the zone-boundary point k = (0.5, 0.5, 0). The least direct gap is 4.86 eV, at Γ. Spin–orbit coupling, which is left out, may narrow this gap. In our tests on 186 insulators with lead, pooled over methods from PBE and r²SCAN to hybrids and G₀W₀, it took 0.3 eV off the gap in the median, and up to 1.4. On this structure r²SCAN's gap is 3.87 eV, and its least direct gap is 3.95 eV. Here k is in the reciprocal axes of the conventional cell."]}, "run_times": {"this_calculation": ["The learned potential PET-MAD, first guess at the structure, which DFT may not use (32 atoms): 14 s on 4 vCPUs (AMD EPYC).", "r²SCAN single point, 3 runs (32 atoms): from 21 s (36 k-points) to 35 s (12 k-points, spin-polarised) on 16 vCPUs (Intel Xeon), summing to 85 s.", "r²SCAN single point (32 atoms, 4 k-points): 11 s on 4 vCPUs (AMD EPYC).", "r²SCAN relaxation, 4 runs (32 atoms): from 23 s (8 k-points, 4 steps) to 4.0 min (12 k-points, 8 steps) on 16 vCPUs (Intel Xeon), summing to 6.3 min.", "B3LYP relaxation, 2 runs (32 atoms, 4 k-points): 5.6 min (2 steps) and 38 min (21 steps) on 16 vCPUs (AMD EPYC).", "r²SCAN single point with band energies, 3 runs (32 atoms, 12 k-points): from 17 s (bands at 9 k-points) to 29 s (bands at 50 k-points) on 16 vCPUs (AMD EPYC), summing to 71 s.", "B3LYP single point with band energies (32 atoms, 6 k-points, bands at 3 k-points): 2.5 min on 32 vCPUs (AMD EPYC).", "Together these used 16 vCPU-hours."]}}